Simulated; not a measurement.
{"formula": "VRuRh6", "space_group": "P4/mmm", "property": "orbital make-up of the electronic states", "method": {"name": "r²SCAN, with Löwdin's projections of the states", "program": "our DFT code", "known_error": "In our tests on 61 crystals, our DFT code and VASP agreed within 0.05 eV on a centre and 1 point on a share nine times in ten, but another choice of orbitals often changes a share by 10 to 60% of itself, and typically moves a centre by 0.1 eV, or by 0.3 for an early metal's d and 0.7 for a metal's p."}, "notes": ["Our DFT code projects the states on free atoms' orbitals, made orthogonal by Löwdin's method, and our own script averages over energy, so counts and shares are approximate.", "A shell's centre is the mean energy of the middle 80% of its filled states, over all its element's atoms, and its marks are the means around their 10% and 90% points. Its count includes its share of the bonds, so a formally empty shell has one too.", "Energies are from the Fermi level, and states are counted down to −12 eV, or −17 for V 3d. A shell may have gaps between its marks, so its centre is a mean and needn't be a level. Weight in a distant band can pull a mark far out, and the centre too.", "Densities of states are of both spins, and are converged to about 5%, except beside narrow peaks and in dips. Those at the Fermi level are averaged over about 0.1 eV, so beside a steep edge they take in its tail.", "The rest of the states lies in shells that aren't named, such as most elements' outer s, or in no orbital, as between the atoms. Most metals' empty p shells aren't projected on, so their neighbours' counts and shares take in part of that weight.", "The remaining notes are on the crystal's structure and ground state.", "r²SCAN can give a metal moments that are too large, or that the real one lacks, and can choose the wrong order."], "caution": "The crystal's structure or ground state is in some doubt; see the notes after the results.", "structure": {"cell": {"a": 5.364, "c": 3.794}, "sites": [["V", "1a", 0, 0, 0], ["Ru", "1c", 0.5, 0.5, 0], ["Rh", "2f", 0, 0.5, 0], ["Rh", "4k", 0.2484, 0.2484, 0.5]], "relaxed_in": "r²SCAN", "starting_structure": "a calculated one from the Alexandria database"}, "values": {"filled_shells": {"V 3d": {"electrons_per_atom": 3.7, "centre_eV": -2.34, "lower_mark_eV": -5.1, "upper_mark_eV": -0.4}, "Ru 4d": {"electrons_per_atom": 7.1, "centre_eV": -3.28, "lower_mark_eV": -5.7, "upper_mark_eV": -0.7}, "Rh 4d": {"electrons_per_atom": 8.2, "centre_eV": -3.23, "lower_mark_eV": -5.5, "upper_mark_eV": -0.9}}, "states_at_the_fermi_level_per_eV_per_atom": 0.9, "mean_states_per_eV_per_atom_in_ranges_from_the_fermi_level": {"−1.5 to 0 eV": 1.09, "−0.3 to 0 eV": 0.83, "0 to 0.3 eV": 1.14, "0 to 1.5 eV": 1.17}, "shares_at_the_fermi_level_percent": {"Rh 4d": 62, "Ru 4d": 18, "V 3d": 14, "the rest": 6}, "states_at_the_fermi_level_per_eV_per_atom_of_its_element": {"V 3d": 1.04, "Ru 4d": 1.3, "Rh 4d": 0.74}}, "ground_state": {"method": "r²SCAN", "program": "our DFT code", "energy_above_hull_meV_per_atom": 59, "magnetic_order": "ferromagnetic"}, "notes_on_the_results": {"notes": ["Within 1.5 eV of the Fermi level the density of states, per eV and atom and averaged over about 0.1 eV, is highest (1.49) at −1.35 eV. Within 1.5 eV of the Fermi level it is lowest (0.69) at +1.40 eV.", "The remaining notes are on the crystal's structure and ground state.", "The ground state leaves out spin–orbit coupling, which is strong on Ru, and can change or remove the moments, and with them the order and any gap."]}, "run_times": {"this_property": ["Our DFT code, r²SCAN single point with density of states (8 atoms, 441 k-points, 2,448-point k-mesh for the density of states, spin-polarised): 34 s on 16 vCPUs (AMD EPYC)."]}}